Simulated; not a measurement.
{"property": "capture of carriers at a defect's level", "host": "bixbyite In₂O₃", "formula": "In2O3", "space_group": "Ia-3", "defect": "Zr on a site of In next to a vacancy of In", "symbol": "Zr_In–v_In", "level": "(0/-1)", "method": "Every value is calculated by DFT, and not measured, in a plane-wave PAW program. The cell has 160 sites, on r²SCAN's lattice. Each charge's start came from a search of many sites, shapes and spins in r²SCAN and HSE06, on an earlier build. HSE06 relaxed those starts. To find two states that a downhill path joins, one charge's structure is then given the other charge and relaxed. There is no spin–orbit coupling, dispersion term, vibrational entropy or narrowing of the gap by vibrations.", "no_result_in_HSE06": "When the lowest Zr_In–v_In(0) was given an electron, a carrier stayed spread over the cell as it relaxed. When the lowest Zr_In–v_In(-1) was given a hole, it relaxed to a state 2.24 eV above the lowest Zr_In–v_In(0), which lies on site 2 of In's 2 kinds (6 O at a mean 2.19 Å in the crystal) and site 2 of In's 2 kinds (6 O at a mean 2.19 Å in the crystal). No two localised states with their level in the gap were obtained. So it has no curves, which doesn't show that the real defect lacks this level.", "run_times": ["HSE06 relaxation and search for lower electronic states in the DFT code, 4 runs (159 atoms): 27 to 96 s each on one H100."]}